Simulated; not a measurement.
{"formula": "Nb3SCl7", "space_group": "P3m1", "property": "effective masses", "method": {"name": "r²SCAN+rVV10 without spin–orbit coupling or phonons, as the bare bands' conductivity masses, averaged over each edge's carriers at 300 K", "program": "The DFT code and BoltzTraP2 26.3.1"}, "notes": ["A carrier's mass is the harmonic mean over directions.", "The distance to the next band is the least at one k-point, among the states within 0.1 eV of the edge."], "caution": "Some of these results are doubtful; see the notes after them.", "values": {"electron_mass_mₑ": 3.5, "electron_masses_by_direction_mₑ": {"in the ab plane": 6.5, "along c": 1.8}, "electron_density_of_states_mass_mₑ": 5.8, "effective_density_of_conduction_states_at_300_K_per_cm3": 3.5e+20, "conduction_bottom_at": "M", "distance_to_the_next_conduction_band_eV": 0.68, "hole_mass_mₑ": 8.0, "hole_masses_by_direction_mₑ": {"in the ab plane": 7.0, "along c": 11}, "hole_density_of_states_mass_mₑ": 11, "effective_density_of_valence_states_at_300_K_per_cm3": 8.7e+20, "valence_top_at": "M", "distance_to_the_next_valence_band_eV": 0.0}, "structure": {"cell": {"a": 6.803, "c": 6.062}, "sites": [["Nb", "3d", 0.1387, 0.8613, 0], ["S", "1a", 0, 0, 0.2866], ["Cl", "1b", "1/3", "2/3", 0.7767], ["Cl", "3d", 0.5006, 0.4994, 0.2219], ["Cl", "3d", 0.8314, 0.1686, 0.742]], "relaxed_in": "r²SCAN+rVV10", "starting_structure": "a calculated one, made by putting other elements into a structure from the Materials Project or the Crystallography Open Database and relaxing it with the learned potential PET-OMat"}, "ground_state": {"method": "r²SCAN+rVV10", "program": "dft", "energy_above_hull_meV_per_atom": 0, "magnetic_order": "none"}, "notes_on_the_results": {"notes": ["The gap of these bands, 1.03 eV, is well under HSE06's with spin–orbit coupling, 1.74, so their edges may be other states than the real ones, or have other shapes.", "The remaining notes are on the crystal's structure and ground state.", "At its size, the gap in r²SCAN+rVV10 is typically 20 to 40% too narrow, by our tests, and can be under half the real one."], "on_the_method": {"known_error": "We have no test on bands as narrow as its electrons' and holes', whose masses depend strongly on the functional, and whose real carriers often hop as small polarons."}}, "run_times": {"this_property": ["r²SCAN+rVV10 single point with band energies (11 atoms, 48 k-points, bands at 37 k-points): 11 s on 4 vCPUs (AMD EPYC).", "r²SCAN+rVV10 single point with band energies, 3 runs (11 atoms, 48 k-points): from 6 s (bands at 119 k-points) to 15 s (bands at 320 k-points) on 16 vCPUs (AMD EPYC), summing to 35 s.", "BoltzTraP2, band interpolation and Boltzmann transport (11 atoms, 3 bands, 132 irreducible k-points): 4 s on 4 vCPUs (AMD EPYC).", "Together these used 10 vCPU-minutes."]}}